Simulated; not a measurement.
{"formula": "Ca3MgO4", "space_group": "P4/mmm", "property": "elastic stiffness", "method": {"name": "r²SCAN, from the stresses under strains of about 1% with the atoms relaxed, at 0 K", "program": "dft", "known_error": "In our tests of r²SCAN on semiconductors and insulators without moments, the bulk modulus was typically 6% from the measured one (167 crystals), and the shear modulus 4%, mostly too high (57)."}, "notes": ["The constants are the independent ones, in Voigt's notation, with x along a and y in the plane of a and b.", "The first three moduli are a polycrystal's, as Hill's means of Reuss's and Voigt's bounds, and they give the sound speeds and the Debye temperature. The hydrostatic bulk modulus is a single crystal's, in the limit of zero pressure. The minimum conductivity is Cahill's estimate of what vibrations alone would carry in the same solid fully disordered, at high temperature, and isn't the crystal's.", "An elastically stable crystal can still have unstable vibrations.", "The remaining notes are on the crystal's structure and ground state.", "The gap in r²SCAN is typically 20 to 30% too narrow, by our tests."], "structure": {"cell": {"a": 3.323, "c": 9.293}, "sites": [["Ca", "1a", 0, 0, 0], ["Ca", "2h", 0.5, 0.5, 0.2602], ["Mg", "1b", 0, 0, 0.5], ["O", "1c", 0.5, 0.5, 0], ["O", "1d", 0.5, 0.5, 0.5], ["O", "2g", 0, 0, 0.2668]], "relaxed_in": "r²SCAN", "starting_structure": "a calculated one from the Alexandria database"}, "values": {"bulk_modulus_GPa": 122, "shear_modulus_GPa": 86.7, "young_modulus_GPa": 210, "poisson_ratio": 0.21, "elastically_stable": true, "elastic_constants_GPa": {"C11": 235, "C12": 65.4, "C13": 64.1, "C33": 243, "C44": 86.4, "C66": 87.6}, "density_g_per_cm3": 3.37, "hydrostatic_bulk_modulus_GPa": 122, "bulk_modulus_bounds_GPa": [122, 122], "shear_modulus_bounds_GPa": [86.7, 86.7], "universal_anisotropy_index": 0.0, "bulk_over_shear_modulus": 1.41, "young_moduli_along_x_y_z_GPa": [207, 207, 215], "linear_compressibilities_along_x_y_z_per_TPa": [2.76, 2.76, 2.67], "longitudinal_sound_speed_km_per_s": 8.4, "transverse_sound_speed_km_per_s": 5.07, "mean_sound_speed_km_per_s": 5.6, "debye_temperature_K": 713, "minimum_lattice_thermal_conductivity_W_per_m_K": 1.9}, "ground_state": {"method": "r²SCAN", "program": "dft", "energy_above_hull_meV_per_atom": 90, "magnetic_order": "none"}, "run_times": {"this_property": ["r²SCAN relaxation in a fixed cell for the elastic constants, 2 runs (8 atoms, 196 k-points, 3 steps): 7 s each on 16 vCPUs (AMD EPYC).", "r²SCAN relaxation in a fixed cell for the elastic constants, 2 runs (8 atoms, 196 k-points, 4 steps): 14 to 15 s each on 4 vCPUs (AMD EPYC).", "Together these used 5.7 vCPU-minutes."]}}